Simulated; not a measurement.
{"film": "amorphous In–Zn oxide (In:Zn = 1:1)", "defect": "one added H", "method": "Plane-wave PAW DFT in VASP 6.6.1, with the potentials In_d, Ga_d_GW, Zn, O and H, at 450 eV, in a periodic amorphous cell of about 72 metal atoms, made self-consistent at the one k-point (¼, ¼, ¼). Each run begins with a rough one in PBEsol, which in a charged cell gives a BRMIX warning, as it starts from neutral atoms. Every run is a single point at a structure that r²SCAN relaxed in our DFT code, in a cell that a learned potential had quenched. A defect's structure is a minimum from a search about one site. It needn't be the lowest there, nor its charge the stable one. The cell has one defect for about 100 O, and a uniform background cancels any charge. Its O are matched to the perfect film's by the least movement, which also names any vacant site, and a distance from the defect is from the nearest of that site and its H. r²SCAN and LAK are meta-GGAs, and HSE06 is a screened hybrid. A shift is a core electron's binding energy, as XPS sees it, less its element's mean in the perfect cell. An initial-state shift has no hole, and is that of the depth of r²SCAN's 1s level, for the metals too. A shift with the hole comes from the cost in total energy of taking an electron from one atom's O 1s, In 3d, Ga 2p or Zn 2p shell and out of the cell, while the valence electrons relax, without spin, and the atoms and the other core electrons are held. That cost less the 1s level's depth is set against its mean over eight O, or two atoms of that metal, drawn at random from the perfect cell, and the difference is added to the initial-state shift. A defect's cell is aligned with the perfect one on the levels of the half of the atoms that lie furthest from the defect. The atoms described are any hydroxyl's O, the nearest metal to any H on metal and, where electrons are trapped, the nearby metal or pair of metals whose spheres gain most s electrons in r²SCAN. Beside an H, those must also match the metals that hold the electrons in our DFT code. If that leaves no O or no metal, the most changed one is added, which is that within 4 Å whose 1s level the defect moves most, up or down. In, Ga and Zn count as bonded to O within 2.65, 2.35 and 2.5 Å, and to H within 2.45, 2.2 and 2.25, and H to O within 1.3.", "film's_making": "The film is modelled by 7 cubic, periodic and stoichiometric cells of 162 atoms, with no surface and no hydrogen of their own. A learned potential cooled each from a melt, at 10 K/ps from 1,900 to 700 K, at no pressure. 5 more of this film's cells were dropped for beginning to crystallise. r²SCAN relaxed the cells to zero pressure, though a cube keeps a shear stress of about 1 GPa, and aged them: it put a vacancy (neutral, and +2) or a proton at each O, or a hydride beside each metal atom, relaxed, undid that and relaxed again, and kept any form that was over 0.04 eV lower with no O–O or metal–metal bond. A wider search can still find lower ones. A sputtered or ALD film isn't made so, and its structure may differ.", "known_errors": "An initial-state shift can have the wrong sign beside a defect: in our first 450 or so defects, r²SCAN's hole added 0.4 to 1.0 eV at a hydroxyl, and took 0.3 to 1.0 eV from a metal with trapped electrons, 0.2 ± 0.1 from a hydride's metal and 0.1 ± 0.2 from an O beside a vacancy. Beside a charged defect that was alone, with no free carriers, the shifts would be roughly 0.2 eV higher for each positive charge and lower for each negative one, which can be 100% of them, and that isn't added. The few drawn atoms leave the zero of the shifts with a hole unsure by about 0.04 eV, or 8% of a shift of 0.5 eV. In five defects' cells, a cutoff of 600 eV or four k-points moved r²SCAN's shifts by at most 0.01 eV, or 2% of their mean size. Between gases, such shifts were within about 5% of those of PySCF with all electrons, though each metal had only two or three gases. No larger cell was tried, and no second code has repeated a film.", "lab_check": "Against hydroxyls' measured O 1s shifts in eight crystalline hydroxides and oxyhydroxides, r²SCAN's were 14% (0.16 eV) off on average, mostly too small, which passes our bar of 25%. LAK's and HSE06's were 12% off. In amorphous InGaZnO₄, ZnGa₂O₄ and ZnAl₂O₄, seven separations of O 1s from a metal's line, less the same in that metal's own oxide, were 92% (0.23 eV) off in r²SCAN, which misses that bar, though the sources themselves scatter by 0.1 to 0.3 eV. The shifts of metal–metal bonds in GaSe and InSe had the right sign and were 33% too small, but are too few for a test. No shift at a vacancy or a hydride was checked.", "series": "XPS shifts: added H atoms in amorphous In–Zn oxide (In:Zn = 1:1)", "cell": {"name": "cell 2, site 135", "atoms_with_no_defect": "In36 Zn36 O90", "side_Å": 12.77, "film's_density_g/cm³": 6.32}, "charge": "+1", "hydrogen_is": "a hydroxyl", "atoms_within_4_Å_of_the_defect_or_described_below,_by_their_numbers_in_this_cell,_xyz_in_Å": "H 162: 0.00 0.00 0.00; O 117: -0.55 -0.66 0.52; O 132: 1.33 0.75 -0.49; In 26: 1.22 -0.80 1.83; Zn 48: -1.44 0.39 2.02; In 5: -1.41 -1.80 -1.23; In 6: 0.96 0.37 -2.42; O 84: -0.71 2.17 1.47; O 80: 0.91 -1.82 -1.83; O 135: -1.05 -0.22 -2.64; In 8: 1.32 2.49 0.71; O 118: 2.85 -1.29 0.61; O 123: 1.74 1.20 2.40; O 74: -2.84 1.35 -1.04; Zn 65: 3.40 0.34 -0.42; Zn 63: 2.22 -2.64 -0.68; O 85: -0.57 -0.38 3.55; O 92: 0.73 -2.87 2.19; In 35: -2.54 2.70 0.50; O 153: -3.35 -1.69 -0.19; O 140: -0.09 2.40 -2.95; O 82: -3.26 0.98 1.73; O 112: -1.33 -3.68 -0.23; In 4: -2.08 1.67 -2.92; Zn 61: -1.03 -3.43 1.69", "atoms": [{"line": "O 1s of atom 117", "is": "a hydroxyl's O", "neighbours_(and_how_many_O_each_metal_has)": "Zn at 2.04 Å (4 O), In at 2.21 Å (6 O), In at 2.25 Å (6 O); H at 1.008 Å", "from_the_defect_Å": 1.01, "in_the_perfect_film": "Zn at 1.94 Å (4 O), In at 2.13 Å (6 O), In at 2.14 Å (6 O), Zn at 2.18 Å (5 O)", "moved_from_there_Å": 0.44, "initial-state_shift_in_r²SCAN_eV": 0.94, "of_which_the_change_from_the_perfect_film_eV": 1.18, "shift_with_the_hole_eV": {"r²SCAN": 1.61, "LAK": 1.74, "HSE06": 1.62}}, {"line": "Zn 2p of atom 61", "is": "the most changed metal within 4 Å", "neighbours": "O at 1.91, 1.96, 1.97 and 2.04 Å; nearest metal In at 2.91 Å", "from_the_defect_Å": 3.96, "in_the_perfect_film": "O at 1.91, 1.96, 1.98, 2.18 and 2.45 Å; nearest metal In at 3.04 Å", "moved_from_there_Å": 0.44, "initial-state_shift_in_r²SCAN_eV": 0.02, "of_which_the_change_from_the_perfect_film_eV": 0.28, "shift_with_the_hole_eV": {"r²SCAN": 0.08, "LAK": 0.07, "HSE06": 0.07}}], "other_atoms_within_4_Å": {"columns": "the atom (and its neighbours), its distance from the defect in Å, its initial-state shift in r²SCAN, and the change in that from the perfect film, in eV", "rows": ["O 132 (In2Zn, was In3Zn) 1.60 -0.20 0.01", "In 26 (6 O) 2.34 0.16 0.04", "Zn 48 (4 O) 2.51 0.38 0.17", "In 5 (6 O) 2.59 0.41 0.21", "In 6 (5 O) 2.63 0.10 0.04", "O 84 (In3Zn) 2.72 0.02 0.01", "O 80 (In2Zn2) 2.74 0.18 0.05", "O 135 (In4) 2.85 0.18 0.03", "In 8 (6 O) 2.91 -0.33 -0.07", "O 118 (In2Zn2) 3.19 0.40 0.12", "O 123 (In3Zn) 3.20 -0.26 0.01", "O 74 (In3) 3.32 -0.46 -0.02", "Zn 65 (4 O) 3.44 0.15 -0.01", "Zn 63 (4 O) 3.52 0.00 -0.01", "O 85 (In2Zn2, was InZn3) 3.62 -0.03 0.02", "O 92 (InZn3) 3.68 0.23 0.47", "In 35 (6 O) 3.75 -0.48 0.01", "O 153 (In2Zn) 3.76 0.03 -0.03", "O 140 (In3Zn) 3.80 -0.03 0.01", "O 82 (In3Zn) 3.82 0.26 0.09", "O 112 (InZn3) 3.92 0.44 0.20", "In 4 (5 O) 3.96 -0.22 -0.02"]}, "initial-state_shifts_in_r²SCAN_of_the_cell's_89_O_other_than_a_hydroxyl's": {"mean_change_from_the_perfect_film_of_the_13_within_4_Å_eV": 0.08, "greatest_eV": {"here": 0.67, "at_the_same_sites_in_the_perfect_film": 0.64}, "number_over_+0.8_eV": {"here": 0, "at_the_same_sites_in_the_perfect_film": 0}}, "rough_addition_to_the_shifts_beside_the_defect_if_it_were_alone,_with_no_background_or_free_carriers,_as_a_point_charge_in_the_film's_calculated_static_permittivity_eV": 0.18, "mean_seconds_for_one_hole_on_16_vCPUs,_with_the_last_two_starting_from_r²SCAN's_orbitals": {"the start in PBEsol": 232, "r²SCAN": 506, "LAK": 454, "HSE06": 2059}, "run_times": ["r²SCAN ground state, with core levels and field gradients, in VASP, 2 runs (162 to 163 atoms): 602 to 1,083 s each on 16 vCPUs (AMD EPYC).", "single points with a core hole in r²SCAN, then LAK, then HSE06, in VASP, 2 runs (163 atoms): 2,009 to 4,497 s each on 16 vCPUs (AMD EPYC, Intel Xeon).", "LAK ground state, with core levels and field gradients, in VASP (163 atoms): 1,277 s on 16 vCPUs (Intel Xeon).", "HSE06 ground state, with core levels and field gradients, in VASP (163 atoms): 3,520 s on 16 vCPUs (AMD EPYC)."]}